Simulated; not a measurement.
{"formula": "Nb3Sn", "space_group": "Pm-3n", "property": "Mössbauer parameters", "of": {"nucleus": "119Sn"}, "method": {"name": "r²SCAN", "program": "dft", "known_error": "In our tests its isomer shifts missed 27 measured ones by 0.12 mm/s on average, and its splittings were typically a quarter off, and too large for tin(II)."}, "notes": ["The parameters are for atoms at rest.", "The hyperfine field rests on the calculated magnetic order, leaves out its orbital and dipolar parts, and isn't given as a value. At Sb in Pd₂MnSb it was 15% too large (Phys. Rev. C 13, OSTI 7362589).", "The isomer shift is against CaSnO₃ or SnO₂, from the density at the nucleus by a straight line that is fitted to measured shifts. How well it ranks similar crystals hasn't been tested.", "The values leave out spin–orbit coupling."], "caution": "The crystal's structure or ground state is in some doubt; see the notes after the results.", "values": {"sites": {"Sn": {"isomer_shift_mm_per_s": 1.39, "quadrupole_splitting_mm_per_s": 0, "contact_hyperfine_field_T": null}}}, "structure": {"cell": {"a": 5.304}, "sites": [["Nb", "6c", 0.25, 0, 0.5], ["Sn", "2a", 0, 0, 0]], "relaxed_in": "r²SCAN", "starting_structure": "a measured one from the Crystallography Open Database"}, "ground_state": {"method": "r²SCAN", "program": "dft", "energy_above_hull_meV_per_atom": 0, "magnetic_order": "ferromagnetic", "kind_of_order_is_decided_in_this_method": false}, "notes_on_the_results": {"notes": ["At Sn the calculation gives a contact hyperfine field of −4.0 T, counted as positive along the crystal's net spin moment.", "By Löwdin's projections, Sn's valence shell holds 1.19 s and 3.01 p electrons. These counts move charge from anions to cations, so they compare only between sites with like neighbours, and to about 0.03 electron. In a few test crystals an s electron was worth about +3.6 mm/s of shift, and a p electron −0.4.", "The remaining notes are on the crystal's structure and ground state.", "The magnetic order is undecided, since the lowest states are too close to rank with confidence. DFT often gives a metal weak moments that the real one lacks, so this one's may not be real."]}, "run_times": {"this_property": ["r²SCAN single point with electric field gradients (8 atoms, 2,916 k-points, spin-polarised): 31 s on 16 vCPUs (Intel Xeon).", "r²SCAN single point with electric field gradients (8 atoms, 1,372 k-points, spin-polarised): 28 s on 4 vCPUs (AMD EPYC).", "r²SCAN single point (8 atoms, 686 k-points, spin-polarised): 22 s on 4 vCPUs (AMD EPYC).", "Together these used 12 vCPU-minutes."]}}